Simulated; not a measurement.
{"formula": "Cs3TiF7", "space_group": "P4/mbm", "property": "refractive index and optical absorption", "method": {"name": "r²SCAN by independent particles, moved to HSE06's gap, without excitons, local fields, phonons or spin–orbit coupling", "program": "dft", "known_error": "In our tests on 54 crystals with direct gaps over 1.2 eV, it missed the refractive index measured below the gap by 3% on average, while Abbe numbers were about a quarter too high, and absorption near the edge was often only half the measured."}, "notes": ["The onsets share the error of HSE06's gap. We have no test on such crystals, and in our tests on other compounds of early transition metals HSE06 was usually wider than the measured gap, mostly an edge of absorption, by 0.4 to 1.0 eV.", "The remaining notes are on the crystal's structure and ground state.", "The gap of a halide in r²SCAN is typically 25 to 35% too narrow, by our tests."], "structure": {"cell": {"a": 8.41, "c": 6.311}, "sites": [["Cs", "2a", 0, 0, 0], ["Cs", "4h", 0.191, 0.691, 0.5], ["Ti", "2d", 0, 0.5, 0], ["F", "2b", 0, 0, 0.5], ["F", "4g", 0.1573, 0.6573, 0], ["F", "8k", 0.3898, 0.8898, 0.2123]], "relaxed_in": "r²SCAN", "starting_structure": "a measured one from the Crystallography Open Database"}, "values": {"refractive_index_at_long_wavelengths": 1.54, "electronic_permittivity": 2.36, "refractive_index_at_589_nm": 1.55, "birefringence_at_long_wavelengths": 0.005, "birefringence_at_589_nm": 0.005, "abbe_number": 64, "onset_of_direct_absorption_at_1_per_μm_eV": 7.25, "onset_above_band_gap_eV": 2.06, "onset_of_direct_absorption_at_10_per_μm_eV": 7.44, "direct_absorption_at_589_nm_per_μm": 0, "efficiency_of_an_ideal_solar_cell_0.5_μm_thick_by_direct_absorption_percent": 0.0}, "ground_state": {"method": "r²SCAN", "program": "dft", "energy_above_hull_meV_per_atom": 0, "magnetic_order": "none"}, "notes_on_the_results": {"notes": ["Every transition is moved up by 1.57 eV, which makes the least direct gap 5.18 eV, as in HSE06. That is also its band gap.", "The transition across r²SCAN's least direct gap, at Γ, is forbidden or nearly so: its Kane energy 2|p|²/m is under 0.01 eV. The first transition at that point whose mean Kane energy is 1 eV or more lies 2.24 eV higher.", "Direct absorption that is under 1 per μm, but can still matter in a thick piece, begins at the least direct gap of 5.18 eV.", "The polarisations' onsets lie close together: their spread, from where one reaches 1 per μm to where all do, is 0.05 eV.", "Up to 12 eV, the mean ε₂, smoothed, has peaks of 4.2 at 7.9 eV, 0.85 at 8.5 eV, 3.6 at 10.2 eV and 3.6 at 11.2 eV."]}, "run_times": {"this_property": ["HSE06 single point with band energies (22 atoms, 3×3×3 k-mesh, bands at 6 k-points): 28 s on 16 vCPUs (AMD EPYC).", "r²SCAN single point with independent-particle optics, 2 runs (22 atoms, 54 k-points): 23 s (1 k-point for the optics, 55 empty bands) and 11 min (96 empty bands) on 4 vCPUs (AMD EPYC).", "Together these used 53 vCPU-minutes."]}}